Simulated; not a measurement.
{"material": "amorphous Tm₀.₇Sr₀.₃O₁.₃₅ on GaN", "family": "amorphous insulators on GaN and silicon carbide", "design": {"channel": "GaN", "host": "Tm", "guest": "Sr", "share": 0.3, "nitrogen": 0}, "what": "one periodic stack of amorphous Tm₀.₇Sr₀.₃O₁.₃₅ and GaN(0001), with two interfaces", "formula": "Ga120Sr13Tm30H18N120O67", "method": "Quenched from the melt with the learned potential PET-MAD, and partly relaxed in r²SCAN (our DFT code) with the channel's inner planes held. The barriers use this stack's line-up, HSE06 edges for the channel, and dielectric-dependent PBE0 edges for the vibrating glass. The channel is two mirrored halves, whose backs are capped with hydrogen and face each other across a gap.", "check_against_measurements": {"summary": "Barriers for holes were compared with 18 photoemission values from three groups, mostly of simple oxides on GaN. A change of insulator within one group's values was 0.63 eV off, against 1.03 eV for predicting no change, but among the metal oxides alone it was hardly better than predicting no change. Barriers for electrons failed the same check (1.6 eV off, no better than no change), and oxynitrides, the interface's own dipole and the other properties are unchecked.", "properties": {"barrier for holes": {"bar": "missed, with an error in a change of 0.63 eV, where 0.5 was allowed and predicting no change gives 1.03", "least_change_taken_as_resolved": "0.65 eV"}}, "failed": {"barrier for electrons": "an error in a change of 1.63 eV, against a bar of 0.50 and 1.60 for predicting no change"}}, "caveats": ["The learned potential treated Tm as Lu. DFT has Tm with its 4f shell in the core, so the edges leave out any 4f levels.", "The hybrid's gaps of these glasses can miss those of real films by about 2 eV either way. Silica's is 9.9 eV against a measured 8.9 (Afanas'ev and Stesmans, 2000), and MgO's barriers on GaN are 2.3 eV for holes and 0.1 for electrons, against a measured 1.2 and 2.8 (Supardan and colleagues, 2019)."], "caution": "Some of these results are doubtful; see the notes after them.", "quench_ps": 13.8, "barriers_ev": {"electrons": 2.33, "holes": -0.194}, "r2scan_gap_at_one_k_point_ev": 1.411, "largest_force_left_ev_angstrom": 0.082, "structure_from_learned_potential": {"lattice_angstrom": [[9.567, 5.524, 0.0], [-9.567, 5.524, 0.0], [0.0, 0.0, 48.405]], "sites_fractional": [["Ga", 0.9919, 0.4983, 0.5795], ["Ga", 0.1624, 0.8281, 0.5798], ["Ga", 0.9973, 0.9987, 0.5717], ["Ga", 0.1622, 0.3298, 0.5784], ["Ga", 0.3305, 0.664, 0.5781], ["Ga", 0.3308, 0.1625, 0.5809], ["Ga", 0.4895, 0.4954, 0.5807], ["Ga", 0.6631, 0.8323, 0.585], ["Ga", 0.4975, 0.9985, 0.5805], ["Ga", 0.6618, 0.3367, 0.5825], ["Ga", 0.825, 0.6639, 0.581], ["Ga", 0.8299, 0.1673, 0.5726], ["N", 0.161, 0.663, 0.5659], ["N", 0.3292, 0.9963, 0.5667], ["N", 0.1656, 0.1642, 0.5657], ["N", 0.327, 0.4962, 0.5654], ["N", 0.5011, 0.8337, 0.5674], ["N", 0.4939, 0.3298, 0.5669], ["N", 0.6597, 0.6666, 0.5681], ["N", 0.8291, 0.9984, 0.5666], ["N", 0.6631, 0.1686, 0.5673], ["N", 0.8266, 0.4991, 0.5666], ["N", 0.9946, 0.8297, 0.5666], ["N", 0.9965, 0.3333, 0.5655], ["Ga", 0.1662, 0.6662, 0.5258], ["Ga", 0.3328, 0.9997, 0.5263], ["Ga", 0.1693, 0.1684, 0.5249], ["Ga", 0.3338, 0.5002, 0.5256], ["Ga", 0.5008, 0.8335, 0.5267], ["Ga", 0.4996, 0.3334, 0.5266], ["Ga", 0.6653, 0.6666, 0.5272], ["Ga", 0.8303, 0.9978, 0.5247], ["Ga", 0.6637, 0.1675, 0.5257], ["Ga", 0.8319, 0.4995, 0.5264], ["Ga", 0.9994, 0.8302, 0.5252], ["Ga", 0.0014, 0.3355, 0.5249], ["N", 0.0, 0.5, 0.5128], ["N", 0.1667, 0.8333, 0.5128], ["N", 0.0, 0.0, 0.5128], ["N", 0.1667, 0.3333, 0.5128], ["N", 0.3333, 0.6667, 0.5128], ["N", 0.3333, 0.1667, 0.5128], ["N", 0.5, 0.5, 0.5128], ["N", 0.6667, 0.8333, 0.5128], ["N", 0.5, 0.0, 0.5128], ["N", 0.6667, 0.3333, 0.5128], ["N", 0.8333, 0.6667, 0.5128], ["N", 0.8333, 0.1667, 0.5128], ["Ga", 0.0, 0.5, 0.4723], ["Ga", 0.1667, 0.8333, 0.4723], ["Ga", 0.0, 0.0, 0.4723], ["Ga", 0.1667, 0.3333, 0.4723], ["Ga", 0.3333, 0.6667, 0.4723], ["Ga", 0.3333, 0.1667, 0.4723], ["Ga", 0.5, 0.5, 0.4723], ["Ga", 0.6667, 0.8333, 0.4723], ["Ga", 0.5, 0.0, 0.4723], ["Ga", 0.6667, 0.3333, 0.4723], ["Ga", 0.8333, 0.6667, 0.4723], ["Ga", 0.8333, 0.1667, 0.4723], ["N", 0.1667, 0.6667, 0.4591], ["N", 0.3333, 1.0, 0.4591], ["N", 0.1667, 0.1667, 0.4591], ["N", 0.3333, 0.5, 0.4591], ["N", 0.5, 0.8333, 0.4591], ["N", 0.5, 0.3333, 0.4591], ["N", 0.6667, 0.6667, 0.4591], ["N", 0.8333, 1.0, 0.4591], ["N", 0.6667, 0.1667, 0.4591], ["N", 0.8333, 0.5, 0.4591], ["N", 0.0, 0.8333, 0.4591], ["N", 1.0, 0.3333, 0.4591], ["Ga", 0.1667, 0.6667, 0.4187], ["Ga", 0.3333, 1.0, 0.4187], ["Ga", 0.1667, 0.1667, 0.4187], ["Ga", 0.3333, 0.5, 0.4187], ["Ga", 0.5, 0.8333, 0.4187], ["Ga", 0.5, 0.3333, 0.4187], ["Ga", 0.6667, 0.6667, 0.4187], ["Ga", 0.8333, 1.0, 0.4187], ["Ga", 0.6667, 0.1667, 0.4187], ["Ga", 0.8333, 0.5, 0.4187], ["Ga", 0.0, 0.8333, 0.4187], ["Ga", 1.0, 0.3333, 0.4187], ["N", 0.0, 0.5, 0.4055], ["N", 0.1667, 0.8333, 0.4055], ["N", 0.0, 0.0, 0.4055], ["N", 0.1667, 0.3333, 0.4055], ["N", 0.3333, 0.6667, 0.4055], ["N", 0.3333, 0.1667, 0.4055], ["N", 0.5, 0.5, 0.4055], ["N", 0.6667, 0.8333, 0.4055], ["N", 0.5, 0.0, 0.4055], ["N", 0.6667, 0.3333, 0.4055], ["N", 0.8333, 0.6667, 0.4055], ["N", 0.8333, 0.1667, 0.4055], ["Ga", 0.0, 0.5, 0.365], ["Ga", 0.1667, 0.8333, 0.365], ["Ga", 0.0, 0.0, 0.365], ["Ga", 0.1667, 0.3333, 0.365], ["Ga", 0.3333, 0.6667, 0.365], ["Ga", 0.3333, 0.1667, 0.365], ["Ga", 0.5, 0.5, 0.365], ["Ga", 0.6667, 0.8333, 0.365], ["Ga", 0.5, 0.0, 0.365], ["Ga", 0.6667, 0.3333, 0.365], ["Ga", 0.8333, 0.6667, 0.365], ["Ga", 0.8333, 0.1667, 0.365], ["N", 0.1667, 0.6667, 0.3518], ["N", 0.3333, 1.0, 0.3518], ["N", 0.1667, 0.1667, 0.3518], ["N", 0.3333, 0.5, 0.3518], ["N", 0.5, 0.8333, 0.3518], ["N", 0.5, 0.3333, 0.3518], ["N", 0.6667, 0.6667, 0.3518], ["N", 0.8333, 1.0, 0.3518], ["N", 0.6667, 0.1667, 0.3518], ["N", 0.8333, 0.5, 0.3518], ["N", 0.0, 0.8333, 0.3518], ["N", 1.0, 0.3333, 0.3518], ["H", 0.3333, 1.0, 0.3307], ["H", 0.1667, 0.1667, 0.3307], ["H", 0.3333, 0.5, 0.3307], ["H", 0.5, 0.8333, 0.3307], ["H", 0.6667, 0.6667, 0.3307], ["H", 0.6667, 0.1667, 0.3307], ["H", 0.8333, 0.5, 0.3307], ["H", 0.0, 0.8333, 0.3307], ["H", 1.0, 0.3333, 0.3307], ["Ga", 0.0017, 0.4993, 0.0071], ["Ga", 0.1718, 0.8352, 0.9968], ["Ga", 0.0002, 0.9952, 0.9982], ["Ga", 0.1744, 0.332, 0.0002], ["Ga", 0.3292, 0.6597, 0.0001], ["Ga", 0.3354, 0.166, 0.0065], ["Ga", 0.5038, 0.5015, 0.9975], ["Ga", 0.6664, 0.8319, 0.01], ["Ga", 0.5071, 0.9989, 0.9957], ["Ga", 0.6659, 0.3266, 0.9988], ["Ga", 0.8399, 0.669, 0.9963], ["Ga", 0.8415, 0.1714, 0.0006], ["N", 0.1679, 0.669, 0.0135], ["N", 0.3414, 1.0, 0.0118], ["N", 0.1653, 0.1605, 0.0139], ["N", 0.339, 0.5, 0.0135], ["N", 0.4962, 0.8302, 0.0129], ["N", 0.5028, 0.3355, 0.0128], ["N", 0.6715, 0.6653, 0.013], ["N", 0.8361, 0.0008, 0.0137], ["N", 0.6689, 0.1617, 0.0129], ["N", 0.8322, 0.4981, 0.0123], ["N", 0.0051, 0.8322, 0.0121], ["N", 0.009, 0.3357, 0.0144], ["Ga", 0.1681, 0.6688, 0.0543], ["Ga", 0.3343, 0.9981, 0.0534], ["Ga", 0.1651, 0.1656, 0.0544], ["Ga", 0.3345, 0.5, 0.0534], ["Ga", 0.497, 0.8336, 0.0543], ["Ga", 0.5017, 0.3352, 0.0539], ["Ga", 0.6673, 0.6633, 0.0541], ["Ga", 0.8366, 0.0027, 0.0546], ["Ga", 0.6662, 0.1654, 0.053], ["Ga", 0.8315, 0.5001, 0.0537], ["Ga", 0.0008, 0.833, 0.0525], ["Ga", 0.0014, 0.3326, 0.0548], ["N", 0.0, 0.5, 0.0669], ["N", 0.1667, 0.8333, 0.0669], ["N", 0.0, 0.0, 0.0669], ["N", 0.1667, 0.3333, 0.0669], ["N", 0.3333, 0.6667, 0.0669], ["N", 0.3333, 0.1667, 0.0669], ["N", 0.5, 0.5, 0.0669], ["N", 0.6667, 0.8333, 0.0669], ["N", 0.5, 0.0, 0.0669], ["N", 0.6667, 0.3333, 0.0669], ["N", 0.8333, 0.6667, 0.0669], ["N", 0.8333, 0.1667, 0.0669], ["Ga", 0.0, 0.5, 0.1073], ["Ga", 0.1667, 0.8333, 0.1073], ["Ga", 0.0, 0.0, 0.1073], ["Ga", 0.1667, 0.3333, 0.1073], ["Ga", 0.3333, 0.6667, 0.1073], ["Ga", 0.3333, 0.1667, 0.1073], ["Ga", 0.5, 0.5, 0.1073], ["Ga", 0.6667, 0.8333, 0.1073], ["Ga", 0.5, 0.0, 0.1073], ["Ga", 0.6667, 0.3333, 0.1073], ["Ga", 0.8333, 0.6667, 0.1073], ["Ga", 0.8333, 0.1667, 0.1073], ["N", 0.1667, 0.6667, 0.1205], ["N", 0.3333, 1.0, 0.1205], ["N", 0.1667, 0.1667, 0.1205], ["N", 0.3333, 0.5, 0.1205], ["N", 0.5, 0.8333, 0.1205], ["N", 0.5, 0.3333, 0.1205], ["N", 0.6667, 0.6667, 0.1205], ["N", 0.8333, 1.0, 0.1205], ["N", 0.6667, 0.1667, 0.1205], ["N", 0.8333, 0.5, 0.1205], ["N", 0.0, 0.8333, 0.1205], ["N", 1.0, 0.3333, 0.1205], ["Ga", 0.1667, 0.6667, 0.161], ["Ga", 0.3333, 1.0, 0.161], ["Ga", 0.1667, 0.1667, 0.161], ["Ga", 0.3333, 0.5, 0.161], ["Ga", 0.5, 0.8333, 0.161], ["Ga", 0.5, 0.3333, 0.161], ["Ga", 0.6667, 0.6667, 0.161], ["Ga", 0.8333, 1.0, 0.161], ["Ga", 0.6667, 0.1667, 0.161], ["Ga", 0.8333, 0.5, 0.161], ["Ga", 0.0, 0.8333, 0.161], ["Ga", 1.0, 0.3333, 0.161], ["N", 0.0, 0.5, 0.1742], ["N", 0.1667, 0.8333, 0.1742], ["N", 0.0, 0.0, 0.1742], ["N", 0.1667, 0.3333, 0.1742], ["N", 0.3333, 0.6667, 0.1742], ["N", 0.3333, 0.1667, 0.1742], ["N", 0.5, 0.5, 0.1742], ["N", 0.6667, 0.8333, 0.1742], ["N", 0.5, 0.0, 0.1742], ["N", 0.6667, 0.3333, 0.1742], ["N", 0.8333, 0.6667, 0.1742], ["N", 0.8333, 0.1667, 0.1742], ["Ga", 0.0, 0.5, 0.2146], ["Ga", 0.1667, 0.8333, 0.2146], ["Ga", 0.0, 0.0, 0.2146], ["Ga", 0.1667, 0.3333, 0.2146], ["Ga", 0.3333, 0.6667, 0.2146], ["Ga", 0.3333, 0.1667, 0.2146], ["Ga", 0.5, 0.5, 0.2146], ["Ga", 0.6667, 0.8333, 0.2146], ["Ga", 0.5, 0.0, 0.2146], ["Ga", 0.6667, 0.3333, 0.2146], ["Ga", 0.8333, 0.6667, 0.2146], ["Ga", 0.8333, 0.1667, 0.2146], ["N", 0.1667, 0.6667, 0.2278], ["N", 0.3333, 1.0, 0.2278], ["N", 0.1667, 0.1667, 0.2278], ["N", 0.3333, 0.5, 0.2278], ["N", 0.5, 0.8333, 0.2278], ["N", 0.5, 0.3333, 0.2278], ["N", 0.6667, 0.6667, 0.2278], ["N", 0.8333, 1.0, 0.2278], ["N", 0.6667, 0.1667, 0.2278], ["N", 0.8333, 0.5, 0.2278], ["N", 0.0, 0.8333, 0.2278], ["N", 1.0, 0.3333, 0.2278], ["H", 0.3333, 1.0, 0.2489], ["H", 0.1667, 0.1667, 0.2489], ["H", 0.3333, 0.5, 0.2489], ["H", 0.5, 0.8333, 0.2489], ["H", 0.6667, 0.6667, 0.2489], ["H", 0.6667, 0.1667, 0.2489], ["H", 0.8333, 0.5, 0.2489], ["H", 0.0, 0.8333, 0.2489], ["H", 1.0, 0.3333, 0.2489], ["Sr", 0.2898, 0.2605, 0.887], ["O", 0.8246, 0.6631, 0.6188], ["O", 0.0894, 0.4944, 0.8407], ["O", 0.155, 0.647, 0.6633], ["O", 0.5436, 0.4824, 0.8891], ["Sr", 0.7975, 0.1183, 0.7646], ["Tm", 0.9086, 0.4499, 0.8126], ["O", 0.8789, 0.2058, 0.9641], ["O", 0.435, 0.1985, 0.854], ["O", 0.7175, 0.8718, 0.7857], ["O", 0.7739, 0.4065, 0.8475], ["O", 0.6306, 0.6683, 0.6755], ["Tm", 0.9045, 0.5113, 0.7509], ["O", 0.7935, 0.7867, 0.9023], ["O", 0.7233, 0.9669, 0.7048], ["Tm", 0.5885, 0.6938, 0.8814], ["Tm", 0.0742, 0.2755, 0.8312], ["O", 0.8574, 0.6068, 0.7908], ["O", 0.4501, 0.6916, 0.849], ["O", 0.938, 0.3379, 0.7382], ["O", 0.6013, 0.5515, 0.821], ["O", 0.3058, 0.1439, 0.6191], ["Tm", 0.598, 0.8634, 0.8218], ["Tm", 0.6635, 0.8641, 0.6646], ["O", 0.0783, 0.5726, 0.7798], ["Tm", 0.6269, 0.3621, 0.7009], ["O", 0.2988, 0.3534, 0.8431], ["Tm", 0.5278, 0.7524, 0.7611], ["O", 0.4421, 0.2728, 0.79], ["O", 0.4804, 0.336, 0.6666], ["O", 0.4604, 0.4776, 0.618], ["Sr", 0.2578, 0.7338, 0.8505], ["Tm", 0.3215, 0.3143, 0.7553], ["Tm", 0.5053, 0.168, 0.6455], ["O", 0.2355, 0.4199, 0.7333], ["Sr", 0.6852, 0.4786, 0.9301], ["O", 0.8053, 0.0566, 0.9154], ["Tm", 0.5884, 0.4107, 0.8518], ["O", 0.4791, 0.7128, 0.9168], ["O", 0.7222, 0.5073, 0.7354], ["Sr", 0.8725, 0.8167, 0.8132], ["O", 0.1575, 0.1318, 0.6709], ["Sr", 0.8364, 0.722, 0.7073], ["O", 0.6058, 0.0521, 0.8222], ["O", 0.1422, 0.3101, 0.6155], ["Sr", 0.3898, 0.5808, 0.6989], ["O", 0.2967, 0.6372, 0.9629], ["O", 0.1566, 0.1335, 0.7339], ["Sr", 0.2496, 0.8127, 0.7656], ["Sr", 0.0523, 0.2391, 0.7042], ["Sr", 0.6936, 0.1758, 0.8652], ["O", 0.465, 0.8314, 0.6733], ["Tm", 0.6391, 0.4742, 0.7796], ["O", 0.2242, 0.3494, 0.7923], ["Tm", 0.0272, 0.1771, 0.9366], ["O", 0.199, 0.3194, 0.9638], ["O", 0.7399, 0.8612, 0.8511], ["O", 0.5507, 0.0075, 0.7578], ["O", 0.5822, 0.1626, 0.6871], ["Sr", 0.0306, 0.8427, 0.9275], ["O", 0.3032, 0.9818, 0.8035], ["Tm", 0.1548, 0.4889, 0.6364], ["Tm", 0.1093, 0.4139, 0.7667], ["Tm", 0.3983, 0.5267, 0.8145], ["O", 0.5154, 0.5183, 0.96], ["Tm", 0.3394, 0.8263, 0.6397], ["O", 0.4936, 0.0072, 0.6182], ["Tm", 0.1338, 0.9697, 0.6444], ["O", 0.928, 0.2034, 0.8644], ["O", 0.9788, 0.4812, 0.6173], ["O", 0.2169, 0.413, 0.6696], ["Tm", 0.5242, 0.1231, 0.7905], ["O", 0.02, 0.8062, 0.6733], ["O", 0.0326, 0.693, 0.7282], ["O", 0.1727, 0.3726, 0.9114], ["O", 0.3037, 0.9781, 0.6646], ["O", 0.1991, 0.7356, 0.9], ["Tm", 0.3396, 0.5057, 0.9386], ["O", 0.8384, 0.6768, 0.9593], ["Tm", 0.1753, 0.7812, 0.697], ["O", 0.4448, 0.293, 0.7244], ["Tm", 0.6376, 0.5298, 0.6435], ["O", 0.7617, 0.3166, 0.908], ["Tm", 0.8996, 0.0068, 0.8794], ["O", 0.6502, 0.2988, 0.9623], ["O", 0.0647, 0.0644, 0.8342], ["Tm", 0.7105, 0.169, 0.9391], ["O", 0.3194, 0.6565, 0.6158], ["O", 0.9501, 0.283, 0.7984], ["O", 0.6965, 0.8683, 0.6214], ["O", 0.2026, 0.8452, 0.9599], ["Sr", 0.0102, 0.4364, 0.8887], ["Tm", 0.3365, 0.7992, 0.9344], ["O", 0.527, 0.9762, 0.958], ["Tm", 0.2871, 0.1169, 0.7048], ["O", 0.7224, 0.3248, 0.782], ["Tm", 0.5228, 0.9708, 0.7123], ["O", 0.1448, 0.8136, 0.6178], ["O", 0.0795, 0.0654, 0.9053], ["O", 0.4101, 0.723, 0.7957], ["O", 0.7858, 0.5177, 0.6731], ["O", 0.3122, 0.9541, 0.7212], ["O", 0.3937, 0.7526, 0.7298], ["Sr", 0.7175, 0.832, 0.9434], ["O", 0.4955, 0.5481, 0.7671], ["Tm", 0.9572, 0.6235, 0.6449], ["Tm", 0.2951, 0.3094, 0.6439], ["Tm", 0.284, 0.1486, 0.8219], ["O", 0.6436, 0.3407, 0.6198], ["O", 0.9786, 0.9925, 0.9612]]}, "structure_after_r2scan": {"lattice_angstrom": [[9.567, 5.524, 0.0], [-9.567, 5.524, 0.0], [0.0, 0.0, 48.405]], "sites_fractional": [["Ga", 0.9935, 0.4992, 0.58], ["Ga", 0.164, 0.8291, 0.5802], ["Ga", 0.9984, 0.9997, 0.5722], ["Ga", 0.164, 0.33, 0.5789], ["Ga", 0.3316, 0.6642, 0.5782], ["Ga", 0.333, 0.1633, 0.5813], ["Ga", 0.4911, 0.4958, 0.5811], ["Ga", 0.6644, 0.8335, 0.5846], ["Ga", 0.4991, 0.9996, 0.5806], ["Ga", 0.6631, 0.3377, 0.5828], ["Ga", 0.8266, 0.6645, 0.5815], ["Ga", 0.8316, 0.1681, 0.5735], ["N", 0.1622, 0.6638, 0.5659], ["N", 0.3307, 0.997, 0.5667], ["N", 0.1672, 0.1647, 0.5658], ["N", 0.3284, 0.4964, 0.5654], ["N", 0.5016, 0.8342, 0.5671], ["N", 0.4954, 0.3307, 0.5669], ["N", 0.6612, 0.6669, 0.5681], ["N", 0.8303, 0.9994, 0.5662], ["N", 0.6649, 0.1696, 0.5672], ["N", 0.8284, 0.5, 0.5667], ["N", 0.9959, 0.8306, 0.5667], ["N", 0.9982, 0.3339, 0.5657], ["Ga", 0.1662, 0.6662, 0.5262], ["Ga", 0.3329, 0.9998, 0.5267], ["Ga", 0.1695, 0.1685, 0.5253], ["Ga", 0.334, 0.5002, 0.5259], ["Ga", 0.5008, 0.8336, 0.5269], ["Ga", 0.4997, 0.3335, 0.527], ["Ga", 0.6654, 0.6665, 0.5276], ["Ga", 0.8306, 0.9981, 0.525], ["Ga", 0.6641, 0.1677, 0.5261], ["Ga", 0.832, 0.4996, 0.5268], ["Ga", 0.9994, 0.8302, 0.5257], ["Ga", 0.0015, 0.3355, 0.5254], ["N", 0.0, 0.5, 0.5128], ["N", 0.1667, 0.8333, 0.5128], ["N", 0.0, 0.0, 0.5128], ["N", 0.1667, 0.3333, 0.5128], ["N", 0.3333, 0.6667, 0.5128], ["N", 0.3333, 0.1667, 0.5128], ["N", 0.5, 0.5, 0.5128], ["N", 0.6667, 0.8333, 0.5128], ["N", 0.5, 0.0, 0.5128], ["N", 0.6667, 0.3333, 0.5128], ["N", 0.8333, 0.6667, 0.5128], ["N", 0.8333, 0.1667, 0.5128], ["Ga", 0.0, 0.5, 0.4723], ["Ga", 0.1667, 0.8333, 0.4723], ["Ga", 0.0, 0.0, 0.4723], ["Ga", 0.1667, 0.3333, 0.4723], ["Ga", 0.3333, 0.6667, 0.4723], ["Ga", 0.3333, 0.1667, 0.4723], ["Ga", 0.5, 0.5, 0.4723], ["Ga", 0.6667, 0.8333, 0.4723], ["Ga", 0.5, 0.0, 0.4723], ["Ga", 0.6667, 0.3333, 0.4723], ["Ga", 0.8333, 0.6667, 0.4723], ["Ga", 0.8333, 0.1667, 0.4723], ["N", 0.1667, 0.6667, 0.4591], ["N", 0.3333, 1.0, 0.4591], ["N", 0.1667, 0.1667, 0.4591], ["N", 0.3333, 0.5, 0.4591], ["N", 0.5, 0.8333, 0.4591], ["N", 0.5, 0.3333, 0.4591], ["N", 0.6667, 0.6667, 0.4591], ["N", 0.8333, 1.0, 0.4591], ["N", 0.6667, 0.1667, 0.4591], ["N", 0.8333, 0.5, 0.4591], ["N", 0.0, 0.8333, 0.4591], ["N", 1.0, 0.3333, 0.4591], ["Ga", 0.1667, 0.6667, 0.4187], ["Ga", 0.3333, 1.0, 0.4187], ["Ga", 0.1667, 0.1667, 0.4187], ["Ga", 0.3333, 0.5, 0.4187], ["Ga", 0.5, 0.8333, 0.4187], ["Ga", 0.5, 0.3333, 0.4187], ["Ga", 0.6667, 0.6667, 0.4187], ["Ga", 0.8333, 1.0, 0.4187], ["Ga", 0.6667, 0.1667, 0.4187], ["Ga", 0.8333, 0.5, 0.4187], ["Ga", 0.0, 0.8333, 0.4187], ["Ga", 1.0, 0.3333, 0.4187], ["N", 0.0, 0.5, 0.4055], ["N", 0.1667, 0.8333, 0.4055], ["N", 0.0, 0.0, 0.4055], ["N", 0.1667, 0.3333, 0.4055], ["N", 0.3333, 0.6667, 0.4055], ["N", 0.3333, 0.1667, 0.4055], ["N", 0.5, 0.5, 0.4055], ["N", 0.6667, 0.8333, 0.4055], ["N", 0.5, 0.0, 0.4055], ["N", 0.6667, 0.3333, 0.4055], ["N", 0.8333, 0.6667, 0.4055], ["N", 0.8333, 0.1667, 0.4055], ["Ga", 0.0, 0.5, 0.365], ["Ga", 0.1667, 0.8333, 0.365], ["Ga", 0.0, 0.0, 0.365], ["Ga", 0.1667, 0.3333, 0.365], ["Ga", 0.3333, 0.6667, 0.365], ["Ga", 0.3333, 0.1667, 0.365], ["Ga", 0.5, 0.5, 0.365], ["Ga", 0.6667, 0.8333, 0.365], ["Ga", 0.5, 0.0, 0.365], ["Ga", 0.6667, 0.3333, 0.365], ["Ga", 0.8333, 0.6667, 0.365], ["Ga", 0.8333, 0.1667, 0.365], ["N", 0.1667, 0.6667, 0.3518], ["N", 0.3333, 1.0, 0.3518], ["N", 0.1667, 0.1667, 0.3518], ["N", 0.3333, 0.5, 0.3518], ["N", 0.5, 0.8333, 0.3518], ["N", 0.5, 0.3333, 0.3518], ["N", 0.6667, 0.6667, 0.3518], ["N", 0.8333, 1.0, 0.3518], ["N", 0.6667, 0.1667, 0.3518], ["N", 0.8333, 0.5, 0.3518], ["N", 0.0, 0.8333, 0.3518], ["N", 1.0, 0.3333, 0.3518], ["H", 0.3333, 1.0, 0.3307], ["H", 0.1667, 0.1667, 0.3307], ["H", 0.3333, 0.5, 0.3307], ["H", 0.5, 0.8333, 0.3307], ["H", 0.6667, 0.6667, 0.3307], ["H", 0.6667, 0.1667, 0.3307], ["H", 0.8333, 0.5, 0.3307], ["H", 0.0, 0.8333, 0.3307], ["H", 1.0, 0.3333, 0.3307], ["Ga", 0.0019, 0.4994, 0.006], ["Ga", 0.1715, 0.8368, 0.9968], ["Ga", 0.9995, 0.9963, 0.9983], ["Ga", 0.1762, 0.3338, 0.9997], ["Ga", 0.3287, 0.6602, 0.9994], ["Ga", 0.3356, 0.1685, 0.0055], ["Ga", 0.5042, 0.5043, 0.9972], ["Ga", 0.6669, 0.8339, 0.0088], ["Ga", 0.5069, 0.0011, 0.9957], ["Ga", 0.6647, 0.3283, 0.998], ["Ga", 0.8404, 0.6703, 0.9959], ["Ga", 0.8424, 0.175, 0.0003], ["N", 0.1676, 0.6696, 0.0133], ["N", 0.3416, 0.0026, 0.012], ["N", 0.1654, 0.1617, 0.014], ["N", 0.3395, 0.5021, 0.0136], ["N", 0.4962, 0.831, 0.0127], ["N", 0.5024, 0.3376, 0.0129], ["N", 0.6728, 0.668, 0.013], ["N", 0.8355, 0.0035, 0.0138], ["N", 0.6692, 0.1643, 0.0129], ["N", 0.8326, 0.4987, 0.0121], ["N", 0.005, 0.8333, 0.0123], ["N", 0.0111, 0.3376, 0.0146], ["Ga", 0.1678, 0.6687, 0.0537], ["Ga", 0.3344, 0.9988, 0.053], ["Ga", 0.1653, 0.1658, 0.054], ["Ga", 0.3345, 0.5003, 0.0531], ["Ga", 0.4969, 0.8334, 0.0538], ["Ga", 0.5014, 0.3354, 0.0535], ["Ga", 0.6675, 0.664, 0.0536], ["Ga", 0.8361, 0.0028, 0.0543], ["Ga", 0.6662, 0.1658, 0.0527], ["Ga", 0.8316, 0.5001, 0.0531], ["Ga", 0.0007, 0.833, 0.0523], ["Ga", 0.0018, 0.3332, 0.0545], ["N", 0.0, 0.5, 0.0669], ["N", 0.1667, 0.8333, 0.0669], ["N", 0.0, 0.0, 0.0669], ["N", 0.1667, 0.3333, 0.0669], ["N", 0.3333, 0.6667, 0.0669], ["N", 0.3333, 0.1667, 0.0669], ["N", 0.5, 0.5, 0.0669], ["N", 0.6667, 0.8333, 0.0669], ["N", 0.5, 0.0, 0.0669], ["N", 0.6667, 0.3333, 0.0669], ["N", 0.8333, 0.6667, 0.0669], ["N", 0.8333, 0.1667, 0.0669], ["Ga", 0.0, 0.5, 0.1073], ["Ga", 0.1667, 0.8333, 0.1073], ["Ga", 0.0, 0.0, 0.1073], ["Ga", 0.1667, 0.3333, 0.1073], ["Ga", 0.3333, 0.6667, 0.1073], ["Ga", 0.3333, 0.1667, 0.1073], ["Ga", 0.5, 0.5, 0.1073], ["Ga", 0.6667, 0.8333, 0.1073], ["Ga", 0.5, 0.0, 0.1073], ["Ga", 0.6667, 0.3333, 0.1073], ["Ga", 0.8333, 0.6667, 0.1073], ["Ga", 0.8333, 0.1667, 0.1073], ["N", 0.1667, 0.6667, 0.1205], ["N", 0.3333, 1.0, 0.1205], ["N", 0.1667, 0.1667, 0.1205], ["N", 0.3333, 0.5, 0.1205], ["N", 0.5, 0.8333, 0.1205], ["N", 0.5, 0.3333, 0.1205], ["N", 0.6667, 0.6667, 0.1205], ["N", 0.8333, 1.0, 0.1205], ["N", 0.6667, 0.1667, 0.1205], ["N", 0.8333, 0.5, 0.1205], ["N", 0.0, 0.8333, 0.1205], ["N", 1.0, 0.3333, 0.1205], ["Ga", 0.1667, 0.6667, 0.161], ["Ga", 0.3333, 1.0, 0.161], ["Ga", 0.1667, 0.1667, 0.161], ["Ga", 0.3333, 0.5, 0.161], ["Ga", 0.5, 0.8333, 0.161], ["Ga", 0.5, 0.3333, 0.161], ["Ga", 0.6667, 0.6667, 0.161], ["Ga", 0.8333, 1.0, 0.161], ["Ga", 0.6667, 0.1667, 0.161], ["Ga", 0.8333, 0.5, 0.161], ["Ga", 0.0, 0.8333, 0.161], ["Ga", 1.0, 0.3333, 0.161], ["N", 0.0, 0.5, 0.1742], ["N", 0.1667, 0.8333, 0.1742], ["N", 0.0, 0.0, 0.1742], ["N", 0.1667, 0.3333, 0.1742], ["N", 0.3333, 0.6667, 0.1742], ["N", 0.3333, 0.1667, 0.1742], ["N", 0.5, 0.5, 0.1742], ["N", 0.6667, 0.8333, 0.1742], ["N", 0.5, 0.0, 0.1742], ["N", 0.6667, 0.3333, 0.1742], ["N", 0.8333, 0.6667, 0.1742], ["N", 0.8333, 0.1667, 0.1742], ["Ga", 0.0, 0.5, 0.2146], ["Ga", 0.1667, 0.8333, 0.2146], ["Ga", 0.0, 0.0, 0.2146], ["Ga", 0.1667, 0.3333, 0.2146], ["Ga", 0.3333, 0.6667, 0.2146], ["Ga", 0.3333, 0.1667, 0.2146], ["Ga", 0.5, 0.5, 0.2146], ["Ga", 0.6667, 0.8333, 0.2146], ["Ga", 0.5, 0.0, 0.2146], ["Ga", 0.6667, 0.3333, 0.2146], ["Ga", 0.8333, 0.6667, 0.2146], ["Ga", 0.8333, 0.1667, 0.2146], ["N", 0.1667, 0.6667, 0.2278], ["N", 0.3333, 1.0, 0.2278], ["N", 0.1667, 0.1667, 0.2278], ["N", 0.3333, 0.5, 0.2278], ["N", 0.5, 0.8333, 0.2278], ["N", 0.5, 0.3333, 0.2278], ["N", 0.6667, 0.6667, 0.2278], ["N", 0.8333, 1.0, 0.2278], ["N", 0.6667, 0.1667, 0.2278], ["N", 0.8333, 0.5, 0.2278], ["N", 0.0, 0.8333, 0.2278], ["N", 1.0, 0.3333, 0.2278], ["H", 0.3333, 1.0, 0.2489], ["H", 0.1667, 0.1667, 0.2489], ["H", 0.3333, 0.5, 0.2489], ["H", 0.5, 0.8333, 0.2489], ["H", 0.6667, 0.6667, 0.2489], ["H", 0.6667, 0.1667, 0.2489], ["H", 0.8333, 0.5, 0.2489], ["H", 0.0, 0.8333, 0.2489], ["H", 1.0, 0.3333, 0.2489], ["Sr", 0.2812, 0.2543, 0.8868], ["O", 0.8273, 0.6633, 0.6191], ["O", 0.0825, 0.5013, 0.8431], ["O", 0.1621, 0.6491, 0.6632], ["O", 0.5313, 0.4815, 0.8895], ["Sr", 0.8012, 0.1341, 0.768], ["Tm", 0.9062, 0.4598, 0.8135], ["O", 0.8841, 0.2252, 0.9645], ["O", 0.4195, 0.1887, 0.8556], ["O", 0.7144, 0.8811, 0.7865], ["O", 0.7537, 0.4088, 0.8456], ["O", 0.6333, 0.6707, 0.6751], ["Tm", 0.912, 0.5221, 0.7515], ["O", 0.791, 0.7866, 0.9011], ["O", 0.7183, 0.9528, 0.7063], ["Tm", 0.5853, 0.6969, 0.8794], ["Tm", 0.0792, 0.2955, 0.8339], ["O", 0.8618, 0.619, 0.792], ["O", 0.443, 0.7016, 0.8486], ["O", 0.9488, 0.3488, 0.7393], ["O", 0.613, 0.5869, 0.8235], ["O", 0.3107, 0.1454, 0.6191], ["Tm", 0.5904, 0.8763, 0.8214], ["Tm", 0.6675, 0.8674, 0.6649], ["O", 0.0805, 0.5818, 0.7813], ["Tm", 0.6373, 0.3688, 0.7028], ["O", 0.3149, 0.3709, 0.8437], ["Tm", 0.5292, 0.7666, 0.7602], ["O", 0.4636, 0.3063, 0.797], ["O", 0.4834, 0.3341, 0.6687], ["O", 0.4638, 0.4772, 0.6182], ["Sr", 0.2502, 0.7353, 0.8515], ["Tm", 0.3284, 0.32, 0.7569], ["Tm", 0.5141, 0.1697, 0.6468], ["O", 0.2461, 0.4255, 0.7342], ["Sr", 0.6829, 0.4822, 0.9284], ["O", 0.8085, 0.0639, 0.9172], ["Tm", 0.5634, 0.4079, 0.8494], ["O", 0.4759, 0.7179, 0.9162], ["O", 0.7323, 0.5273, 0.7357], ["Sr", 0.8524, 0.8112, 0.815], ["O", 0.1637, 0.1346, 0.6714], ["Sr", 0.8474, 0.7361, 0.7077], ["O", 0.6068, 0.0708, 0.8204], ["O", 0.1445, 0.3081, 0.6158], ["Sr", 0.3959, 0.5876, 0.6995], ["O", 0.2942, 0.635, 0.9624], ["O", 0.1684, 0.1431, 0.7341], ["Sr", 0.2497, 0.8226, 0.7667], ["Sr", 0.0627, 0.2475, 0.7058], ["Sr", 0.6891, 0.1877, 0.8642], ["O", 0.4701, 0.8359, 0.6735], ["Tm", 0.6488, 0.4922, 0.7796], ["O", 0.2228, 0.3426, 0.7937], ["Tm", 0.0264, 0.1802, 0.9367], ["O", 0.2077, 0.3208, 0.9639], ["O", 0.7321, 0.8783, 0.8517], ["O", 0.5547, 0.0097, 0.7579], ["O", 0.5997, 0.1709, 0.6874], ["Sr", 0.0302, 0.8436, 0.9264], ["O", 0.3035, 0.008, 0.7996], ["Tm", 0.1576, 0.4882, 0.637], ["Tm", 0.119, 0.4257, 0.7681], ["Tm", 0.4052, 0.5403, 0.8136], ["O", 0.5203, 0.5298, 0.9603], ["Tm", 0.3438, 0.8277, 0.64], ["O", 0.4986, 0.0097, 0.6181], ["Tm", 0.1422, 0.972, 0.6457], ["O", 0.9241, 0.2155, 0.8659], ["O", 0.9814, 0.4822, 0.6174], ["O", 0.2248, 0.416, 0.6703], ["Tm", 0.5263, 0.1409, 0.789], ["O", 0.0317, 0.8077, 0.674], ["O", 0.0413, 0.7061, 0.7293], ["O", 0.1686, 0.3735, 0.9117], ["O", 0.3163, 0.9845, 0.6647], ["O", 0.1919, 0.7396, 0.9014], ["Tm", 0.3441, 0.5084, 0.9369], ["O", 0.841, 0.6761, 0.959], ["Tm", 0.1924, 0.7807, 0.6994], ["O", 0.462, 0.2879, 0.7294], ["Tm", 0.6415, 0.5311, 0.6443], ["O", 0.7614, 0.3234, 0.9084], ["Tm", 0.9039, 0.0183, 0.8782], ["O", 0.6398, 0.2983, 0.9619], ["O", 0.0675, 0.0828, 0.8416], ["Tm", 0.7112, 0.1721, 0.9387], ["O", 0.3215, 0.6561, 0.6156], ["O", 0.9573, 0.2988, 0.8004], ["O", 0.7003, 0.8751, 0.6206], ["O", 0.2038, 0.8498, 0.9603], ["Sr", 0.0085, 0.4433, 0.8913], ["Tm", 0.3375, 0.8016, 0.9343], ["O", 0.5277, 0.9777, 0.9585], ["Tm", 0.3005, 0.1272, 0.7053], ["O", 0.7293, 0.3383, 0.7799], ["Tm", 0.5293, 0.9786, 0.7128], ["O", 0.1485, 0.8151, 0.6179], ["O", 0.0759, 0.0665, 0.907], ["O", 0.4071, 0.7316, 0.7946], ["O", 0.7901, 0.5226, 0.6735], ["O", 0.3218, 0.9645, 0.7213], ["O", 0.3808, 0.7558, 0.7285], ["Sr", 0.7177, 0.8333, 0.9418], ["O", 0.4966, 0.5584, 0.7682], ["Tm", 0.9645, 0.6285, 0.646], ["Tm", 0.2994, 0.3092, 0.6448], ["Tm", 0.2787, 0.1592, 0.8226], ["O", 0.6452, 0.3422, 0.6198], ["O", 0.9716, 0.9933, 0.9619]]}, "definitions": "The barrier for holes is the channel's valence edge less the insulator's, and that for electrons is the insulator's conduction edge less the channel's. By our own rule, the glass's valence edge passes over one filled level for every 20 anions, which in oxides usually puts it 0.2 to 0.7 eV under the highest, and with nitrogen can put it further. Its conduction edge passes over up to as many empty levels that are spread over fewer than ten atoms.", "notes_on_the_results": {"known_limit": "Against 12 measured cases on GaN and SiC, ten of this method's conduction edges were within about 0.8 eV, as often high as low. MgO's was about 3 eV too low, and that of an oxide of Al and Ti 1.5 eV too high. So a change in the barrier for electrons between insulators was no better than predicting none. Where our DFT code holds a lanthanide's 4f shell in the core, it uses pslibrary's PAW files with an added f projector. That projector was set by agreement with VASP, so a repeat in VASP isn't wholly independent. "}, "run_times": ["r²SCAN and HSE06 on the channel's crystal in our DFT code (4 atoms): 11 s on 16 vCPUs (Intel Xeon).", "melt, quench and vibrations of the glass with PET-MAD, 6 runs (101 atoms): 1,858 to 2,205 s each on 4 vCPUs (AMD EPYC).", "r²SCAN relaxation of the glass in our DFT code, 6 runs (101 atoms): 130 to 742 s each on 16 vCPUs (AMD EPYC, Intel Xeon).", "levels of the glass in our DFT code, once with HSE06 and twice with dielectric-dependent PBE0, 6 runs (101 atoms): 236 to 403 s each on 16 vCPUs (AMD EPYC, Intel Xeon).", "melt and quench of the insulator on the channel with PET-MAD, 10 runs (278 atoms): 1,214 to 5,338 s each on 16 vCPUs (AMD EPYC, Intel Xeon).", "r²SCAN relaxation of the stack in our DFT code, 10 runs (368 atoms): 481 to 932 s each on 16 vCPUs (AMD EPYC, Intel Xeon)."]}